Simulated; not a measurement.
{"formula": "Y2AgSn", "space_group": "P2_1/m", "property": "orbital make-up of the electronic states", "method": {"name": "r²SCAN, with Löwdin's projections of the states", "program": "our DFT code", "known_error": "In our tests on 61 crystals, our DFT code and VASP agreed within 0.05 eV on a centre and 1 point on a share nine times in ten, but another choice of orbitals often changes a share by 10 to 60% of itself, and typically moves a centre by 0.1 eV, or by 0.3 for an early metal's d and 0.7 for a metal's p."}, "notes": ["Our DFT code projects the states on free atoms' orbitals, made orthogonal by Löwdin's method, and our own script averages over energy, so counts and shares are approximate.", "A shell's centre is the mean energy of the middle 80% of its filled states, over all its element's atoms, and its marks are the means around their 10% and 90% points. Its count includes its share of the bonds, so a formally empty shell has one too.", "Energies are from the Fermi level, and states are counted down to −12 eV, or −17 for Y 4d, Sn 5s and Sn 5p. A shell may have gaps between its marks, so its centre is a mean and needn't be a level. Weight in a distant band can pull a mark far out, and the centre too.", "Densities of states are of both spins, and are converged to about 5%, except beside narrow peaks and in dips. Those at the Fermi level are averaged over about 0.1 eV, so beside a steep edge they take in its tail.", "The rest of the states lies in shells that aren't named, such as most elements' outer s, or in no orbital, as between the atoms. Most metals' empty p shells aren't projected on, so their neighbours' counts and shares take in part of that weight.", "The d shell of Y is wide enough to take in part of the neighbours' states, so its weight in the filled states and at the Fermi level can be too high.", "These states are calculated without spin–orbit coupling, which would split Sn 5p.", "The remaining notes are on the crystal's structure and ground state.", "r²SCAN can give a metal moments that are too large, or that the real one lacks, and can choose the wrong order."], "values": {"filled_shells": {"Y 4d": {"electrons_per_atom": 2.0, "centre_eV": -1.85, "lower_mark_eV": -5.6, "upper_mark_eV": -0.3}, "Ag 4d": {"electrons_per_atom": 9.7, "centre_eV": -5.3, "lower_mark_eV": -5.5, "upper_mark_eV": -4.9}, "Sn 5s": {"electrons_per_atom": 1.4, "centre_eV": -7.68, "lower_mark_eV": -8.4, "upper_mark_eV": -4.0}, "Sn 5p": {"electrons_per_atom": 3.4, "centre_eV": -2.18, "lower_mark_eV": -4.6, "upper_mark_eV": -0.9}}, "states_at_the_fermi_level_per_eV_per_atom": 0.42, "mean_states_per_eV_per_atom_in_ranges_from_the_fermi_level": {"−1.5 to 0 eV": 0.65, "−0.3 to 0 eV": 0.42, "0 to 0.3 eV": 0.58, "0 to 1.5 eV": 0.76}, "shares_at_the_fermi_level_percent": {"Y 4d": 78, "Sn 5p": 6, "Ag 4d": 3, "Sn 5s": 1, "the rest": 12}, "states_at_the_fermi_level_per_eV_per_atom_of_its_element": {"Y 4d": 0.66, "Ag 4d": 0.043, "Sn 5s": 0.009, "Sn 5p": 0.11}}, "structure": {"cell": {"a": 6.19, "b": 4.539, "c": 7.923, "beta": 108.99}, "sites": [["Y", "2e", 0.2037, 0.25, 0.4352], ["Y", "2e", 0.2014, 0.25, 0.914], ["Ag", "2e", 0.6539, 0.25, 0.2869], ["Sn", "2e", 0.6595, 0.25, 0.7917]], "relaxed_in": "r²SCAN", "starting_structure": "a calculated one from the Alexandria database"}, "ground_state": {"method": "r²SCAN", "program": "our DFT code", "energy_above_hull_meV_per_atom": 49, "magnetic_order": "ferromagnetic"}, "notes_on_the_results": {"notes": ["Within 1.5 eV of the Fermi level the density of states, per eV and atom and averaged over about 0.1 eV, is highest (1.00) at −1.35 eV. It stays above half of that from −2.12 to −0.68 eV, which reaches beyond those 1.5 eV. Within 1.5 eV of the Fermi level it is lowest (0.41) at −0.20 eV."]}, "run_times": {"this_property": ["Our DFT code, r²SCAN single point with density of states (8 atoms, 240 k-points, 1,485-point k-mesh for the density of states, spin-polarised): 89 s on 16 vCPUs (AMD EPYC)."]}}